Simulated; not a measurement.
{"formula": "Mg3CuAu4", "space_group": "P4/mmm", "property": "relaxed structure and formation energy", "method": {"name": "r²SCAN", "program": "dft", "known_error": "On alloys and other crystals with few anions or none in our tests, it missed measured formation enthalpies by 0.05 eV per atom and volumes by 1.5% on average. Its competing phases and elements may have used one too. Put on one zero, their energies agreed within 0.13 meV per atom in nine of ten, but about one magnetic run in fifty ended in another state."}, "notes": ["A learned potential took the relaxation's first steps, and DFT finished it. No distortion of lower symmetry was looked for, except any that an order of spins or orbitals brings, so the crystal may be unstable against one.", "The values with spin–orbit coupling rest on a further run, with no atom moved. All the others leave it out.", "The hull is built from a list of measured and predicted phases of these elements, in the same method. Most of those were relaxed by a learned potential and then loosely by DFT, which in a few left the potential's cell as it was.", "In our tests the cohesive energies of 22 transition metals missed by 0.4 eV per atom on average, and a compound carries its elements' errors in proportion.", "The states at the Fermi level are averaged over about 0.1 eV.", "A label such as Mg1 counts that element's sites, in the structure's order.", "The formation energy is relative to hcp Mg, fcc Cu and fcc Au.", "Our list of phases has no other structure of this formula, so none was compared."], "structure": {"cell": {"a": 3.242, "c": 12.693}, "sites": [["Mg", "1a", 0, 0, 0], ["Mg", "2g", 0, 0, 0.2621], ["Cu", "1b", 0, 0, 0.5], ["Au", "2h", 0.5, 0.5, 0.1311], ["Au", "2h", 0.5, 0.5, 0.3866]], "relaxed_in": "r²SCAN", "before_relaxation": {"source": "a calculated one from the Alexandria database", "space_group": "P4/mmm", "cell": {"a": 3.374, "c": 12.151}, "sites": [["Mg", "1a", 0, 0, 0], ["Mg", "2g", 0, 0, 0.2616], ["Cu", "1b", 0, 0, 0.5], ["Au", "2h", 0.5, 0.5, 0.1298], ["Au", "2h", 0.5, 0.5, 0.3836]]}}, "values": {"formation_energy_eV_per_atom": -0.473, "energy_above_hull_meV_per_atom": 13, "cohesive_energy_eV_per_atom": 3.31, "band_gap_eV": 0.0, "states_at_fermi_level_per_eV_per_atom": 0.27, "unenhanced_sommerfeld_coefficient_mJ_per_K2_per_mol_of_atoms": 0.63, "density_g_per_cm3": 11.5, "volume_Å3_per_atom": 16.68, "magnetic_order": "none", "formation_energy_with_spin_orbit_eV_per_atom": -0.481, "band_gap_with_spin_orbit_eV": 0.0, "states_at_fermi_level_with_spin_orbit_per_eV_per_atom": 0.28, "dimensions_of_bonding": 3, "is_polar": false, "nearest_neighbours_Å": {"Cu–Au": 2.71, "Mg–Au": 2.78}, "neighbours": {"Mg1": "8 Au at 2.83 Å and 6 Mg (4 at 3.24 and 2 at 3.33 Å)", "Mg2": "8 Au (4 at 2.78 and 4 at 2.83 Å), 1 Cu at 3.02 Å and 5 Mg (4 at 3.24 and 1 at 3.33 Å)", "Cu": "8 Au at 2.71 Å and 2 Mg at 3.02 Å", "Au1": "8 Mg at 2.83 Å and 6 Au (5 at 3.24 and 1 at 3.33 Å)", "Au2": "4 Cu at 2.71 Å, 4 Mg at 2.78 Å and 6 Au (1 at 2.88 and 5 at 3.24 Å)"}, "shortest_distances_of_other_pairs_Å": {"Cu–Cu": 3.24}, "lowest_mixture_of_other_formulas": [{"formula": "Mg2Au3", "space_group": "I4/mmm", "share_of_atoms": 0.625, "formation_energy_eV_per_atom": -0.533, "structure_is_from": "Alexandria"}, {"formula": "MgAu", "space_group": "Pm-3m", "share_of_atoms": 0.25, "formation_energy_eV_per_atom": -0.61, "structure_is_from": "the Materials Project"}, {"formula": "Cu", "share_of_atoms": 0.125}], "energy_above_that_mixture_meV_per_atom": 13}, "notes_on_the_results": {"notes": ["The relaxed crystal is itself among the listed phases, one from Alexandria.", "No lower state came from starting with parallel spins."]}, "run_times": {"relaxation_and_ground_state": ["The learned potential PET-MAD, first guess at the structure, which DFT may not use (8 atoms): 18 s on 4 vCPUs (AMD EPYC).", "r²SCAN single point, 5 runs (8 atoms): from 9 s (64 k-points, spin-polarised) to 17 s (676 k-points) on 4 vCPUs (AMD EPYC), summing to 63 s.", "r²SCAN relaxation (8 atoms, 256 k-points, 6 steps): 24 s on 4 vCPUs (AMD EPYC).", "r²SCAN single point with band energies (8 atoms, 324 k-points, bands at 175 k-points): 20 s on 4 vCPUs (AMD EPYC).", "r²SCAN single point with density of states (8 atoms, 243 k-points, 1,944-point k-mesh for the density of states): 15 s on 4 vCPUs (AMD EPYC).", "r²SCAN+SOC single point with density of states (8 atoms, 243 k-points, 1,944-point k-mesh for the density of states): 28 s on 16 vCPUs (AMD EPYC).", "Together these used 17 vCPU-minutes."]}}